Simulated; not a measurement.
{"material": "amorphous Zn₅₄In₃₁Al₁₅ oxide", "nominal_atomic_percent": {"Al": 6.73, "In": 13.9, "O": 55.16, "Zn": 24.22}, "how_its_cells_were_made": "The learned potential PET-MAD-S 1.6 cooled 6 melts of about 99 atoms (starting temperature 2800 to 3600 K) at 62 to 240 K/ps, with its pressure corrected to DFT's, to 45% of their starting temperature, and then to 300 K in a few ps. VASP, in r²SCAN+rVV10 without spin, then relaxed each glass's atoms and volume at 0 K. Springs kept the hot anions from pairing. So fast a quench leaves more disorder than a real glass has, and the composition may really crystallise or unmix.", "cell": "Number 3 of 6. One cell's values scatter about the glass's.", "atoms_in_the_cell": {"Al": 7, "In": 15, "O": 58, "Zn": 25}, "structure": {"method": "A learned potential's quench, last relaxed in r²SCAN+rVV10 by our DFT code.", "cubic_cell_side_angstrom": 10.886, "positions_angstrom": {"Al": [[9.05, 0.85, 2.67], [7.12, 10.7, 0.67], [2.02, 0.54, 9.61], [2.92, 3.36, 8.29], [4.75, 5.04, 10.54], [9.9, 8.22, 6.36], [1.72, 5.4, 3.72]], "In": [[9.14, 4.42, 10.46], [0.23, 0.35, 4.85], [5.13, 9.78, 9.14], [2.46, 9.65, 6.79], [4.99, 1.28, 6.55], [3.23, 7.64, 1.23], [1.11, 2.16, 1.37], [1.6, 4.85, 10.54], [3.87, 3.32, 2.5], [9.4, 3.7, 3.09], [4.72, 7.78, 4.42], [8.62, 3.05, 6.55], [3.04, 10.87, 3.81], [8.46, 8.41, 3.34], [6.42, 5.4, 2.29]], "O": [[9.64, 4.01, 8.14], [10.76, 5.97, 0.02], [5.0, 0.92, 4.38], [8.76, 0.4, 1.02], [9.58, 1.05, 8.81], [5.95, 8.07, 8.18], [2.2, 0.63, 5.56], [10.11, 7.81, 4.59], [7.63, 2.99, 10.16], [3.31, 6.0, 10.87], [1.87, 4.77, 8.38], [8.7, 9.51, 6.84], [5.02, 6.3, 5.85], [1.6, 8.44, 0.28], [0.95, 0.44, 0.18], [8.47, 6.93, 6.48], [3.7, 0.4, 10.09], [1.83, 2.02, 8.67], [4.84, 6.93, 2.55], [3.86, 3.51, 9.81], [10.82, 7.29, 7.64], [10.12, 9.18, 9.64], [0.05, 3.23, 10.68], [8.99, 10.48, 3.87], [1.25, 6.11, 5.3], [7.07, 1.54, 5.96], [6.52, 8.92, 4.79], [1.04, 10.06, 3.23], [6.89, 4.23, 6.57], [5.6, 3.95, 3.77], [8.52, 6.29, 9.6], [1.87, 6.94, 2.77], [7.54, 6.51, 3.63], [5.87, 1.05, 0.95], [7.02, 10.42, 9.85], [5.3, 3.95, 1.05], [0.31, 9.55, 6.2], [2.09, 3.97, 1.54], [9.79, 8.2, 1.64], [2.96, 4.27, 4.12], [0.05, 5.1, 3.11], [4.64, 8.92, 0.1], [6.99, 9.46, 1.97], [8.25, 4.45, 1.55], [5.88, 1.82, 8.46], [1.45, 10.2, 8.55], [3.02, 1.39, 2.16], [2.73, 7.75, 7.9], [4.41, 10.35, 7.29], [4.03, 3.2, 6.9], [2.98, 8.78, 4.95], [7.84, 2.11, 2.92], [9.06, 4.37, 4.99], [6.13, 6.29, 0.31], [10.53, 1.83, 2.88], [4.21, 9.62, 2.64], [5.31, 5.43, 8.85], [9.83, 1.44, 5.97]], "Zn": [[10.19, 5.89, 4.93], [9.97, 0.02, 10.46], [4.11, 10.77, 1.06], [0.55, 9.49, 1.45], [1.15, 8.35, 9.26], [0.08, 6.63, 1.83], [5.97, 8.02, 1.17], [4.42, 6.83, 7.69], [8.31, 0.12, 5.71], [1.58, 6.27, 7.19], [10.84, 2.58, 8.76], [9.59, 7.62, 10.55], [7.26, 5.72, 5.43], [5.87, 3.76, 8.08], [4.95, 1.95, 10.21], [7.07, 8.42, 6.67], [7.67, 1.33, 9.1], [10.29, 10.33, 7.92], [1.2, 8.21, 4.25], [6.73, 6.73, 9.35], [4.43, 4.49, 5.39], [7.02, 2.76, 1.1], [6.46, 2.33, 4.27], [9.43, 5.93, 7.9], [5.92, 10.29, 3.52]]}}, "density": {"method": "The volume that VASP's r²SCAN+rVV10 gave after the learned potential's quench.", "known_error": "It was 4% from the measured density (root mean square) in 45 oxide glasses and dense films.", "g_per_cm3": 5.76}, "thermal_conductivity": {"method": "Calculated by the harmonic theory of Allen and Feldman, in r²SCAN+rVV10 without spin, by our plane-wave PAW DFT code. That relaxed the cell's atoms again at its volume, to 0.003 eV/Å, and found its force constants by perturbation theory, at 500 eV and Γ. They were interpolated to 4×4×4 wavevectors, with the long-ranged forces of the Born charges. A mode's diffusivity sums its couplings to the others by the heat flux, and we gave that sum's delta function a Gaussian's standard deviation of 0.98 meV, which is four spacings of the lower half of the modes. The modes have Bose–Einstein statistics, and the structure is frozen at every temperature. Anharmonicity, the long free paths of sound waves, any electrons' heat and a film's interfaces are left out.", "known_error": "It usually reads low, and it failed its check on films. For about 55 bulk oxide glasses at room temperature, it gave a median 0.8 of the measured value, and 0.65 to 1.1 for eight in ten. About a quarter of those were measured as diffusivities, which we multiplied by our own heat capacities. For 19 oxide and nitride films the median was 0.8 too, but that range was 0.5 to 1.6, and it predicted the changes between one laboratory's films no better than assuming none. In–Zn and In–Ga–Zn oxides read 0.45 to 0.75, and no oxide of Hf or Zr could be checked. Other temperatures are nearly unchecked, and the cold values can be much lower still, as Si₃N₄'s was at 100 K.", "at_300_k_w_per_m_k": 0.759, "along_x_y_and_z_at_300_k_w_per_m_k": [0.75, 0.762, 0.766], "by_temperature_w_per_m_k": {"100 K": 0.438, "150 K": 0.569, "200 K": 0.657, "250 K": 0.718, "300 K": 0.759, "400 K": 0.809, "500 K": 0.836, "600 K": 0.852}}, "dielectric_response": {"method": "Perturbation theory in r²SCAN+rVV10 by our DFT code, on a shifted 2×2×2 mesh, with the ions' part from the harmonic modes at Γ. One soft mode can dominate that part in a cell.", "known_error": "These weren't themselves checked against measurements. In 356 oxide cells both constants were a median 2% above those of a method in VASP, whose static constant erred by about 25% against measured oxides. That one was 1.6 to 1.8 times too high for five of nine films with much La or Zr, and only 0.4 to 0.6 of the four highest measured constants, those of Nb₂O₅, SrTa₂O₆, LaLuO₃ and a bismuth borate.", "electronic_dielectric_constant": 4.11, "static_dielectric_constant": 12.9, "mean_born_charges_e": {"Al": 2.71, "In": 3.19, "O": -2.06, "Zn": 2.11}}, "notes_on_the_results": {"remarks": ["1 of the 6 melts showed Bragg peaks at first, and ended amorphous only when cooled again, faster."]}, "run_times": ["r²SCAN+rVV10 relaxation, perturbation theory with a field and Allen–Feldman sums in our DFT code (105 atoms): 793 s on 16 vCPUs (AMD EPYC)."]}